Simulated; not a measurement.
{"formula": "NbB", "space_group": "Cmcm", "property": "relaxed structure and ground state", "method": {"name": "revPBE", "program": "dft", "in_general": "The crystal is relaxed with density functional theory in a plane-wave PAW code, using revPBE, a GGA functional, with spin. DFT starts from a learned potential's guess (PET-MAD or PET-OMat) where that lies near the starting structure, and from the starting structure too where the guess goes far. A few collinear magnetic orders are tried wherever a moment survives, and the relaxation keeps the starting symmetry unless such an order lowers it. All this is at 0 K, for perfectly ordered crystals, without zero-point energy, spin–orbit coupling, a Hubbard U or long-range dispersion forces."}, "structure": {"cell": {"a": 3.315, "b": 8.787, "c": 3.182}, "sites": [["Nb", "4c", 0, 0.1452, 0.25], ["B", "4c", 0, 0.4417, 0.25]], "relaxed_in": "revPBE", "starting_structure": "a measured one from the Crystallography Open Database", "before_relaxation": {"space_group": "Cmcm", "cell": {"a": 3.298, "b": 8.724, "c": 3.166}, "sites": [["Nb", "4c", 0, 0.146, 0.25], ["B", "4c", 0, 0.444, 0.25]]}}, "values": {"volume_Å3_per_atom": 11.59, "density_g_per_cm3": 7.43, "formation_energy_eV_per_atom": -0.796, "band_gap_eV": 0.0, "magnetic_order": "none"}, "measured": ["Measured at an unlisted temperature: a = 3.298 Å, b = 8.724 Å and c = 3.166 Å (Acta Chemica Scandinavica, 1950; COD 1511254). The relaxed volume is 1.8% larger. In the measured cell, the relaxed fractional coordinates put every atom within 0.02 Å of its measured place."], "notes_on_the_results": {"notes": ["Relaxed NbB: space group Cmcm, 4 atoms in the primitive cell, 11.59 Å³ per atom, 7.43 g/cm³", "Neighbours: Nb has 7 B (4 at 2.42, 2 at 2.44 and 1 at 2.61 Å) and 10 Nb at 2.95 to 3.32 Å. B has 2 B at 1.89 Å (114° apart) and 7 Nb (4 at 2.42, 2 at 2.44 and 1 at 2.61 Å).", "Formation energy: −0.796 eV per atom, from bcc Nb (space group Im-3m) and α-rhombohedral B (space group R-3m).", "Magnetism: no moments. No lower state came from starting with parallel spins.", "Band gap (revPBE): none, so it is a metal. Its electrons could fill whole bands, but these overlap the next by at least 1.77 eV. The density of states at the Fermi level, averaged over about 0.1 eV, is 0.25 per eV per atom."]}, "run_times": {"this_calculation": ["revPBE single point, 4 runs (4 atoms): from 2 s (672 k-points, light settings) to 7 s (672 k-points, spin-polarised, light settings) on 4 vCPUs, summing to 16 s.", "revPBE relaxation (4 atoms, 864 k-points, 6 steps): 8 s on 4 vCPUs (AMD EPYC).", "revPBE relaxation (4 atoms, 4,500 k-points, 6 steps): 12 s on 16 vCPUs (AMD EPYC).", "revPBE single point with band energies (4 atoms, 864 k-points, bands at 704 k-points): 9 s on 4 vCPUs (Intel Xeon).", "Together these used 5.4 vCPU-minutes."]}}